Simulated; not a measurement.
{"formula": "Ni8RuRh2", "space_group": "C2/m", "property": "plasma frequency and Fermi velocity", "method": {"name": "r²SCAN", "program": "The DFT code and BoltzTraP2 26.3.1", "known_error": "In our tests on 28 metals, its plasma frequencies missed the measured ones by 13% in the median and were mostly too high, most of all in the magnets Fe and FeSn, at 1.7 and 2.6 times the measured."}, "notes": ["The sums over the Fermi surface are at 300 K, without spin–orbit coupling. The plasma frequency is Drude's, unscreened. All electrons are taken to have one mean free path λ, which isn't calculated. Correlations that make electrons heavier are left out.", "These are the figures of the magnetic order that is given, and can change much with that order.", "The remaining notes are on the crystal's structure and ground state.", "The ground state leaves out spin–orbit coupling, which is strong on Ru and Rh, and can change or remove the moments, and with them the order and any gap.", "r²SCAN can give a metal moments that are too large, or that the real one lacks, and can choose the wrong order."], "caution": "Some of these results are doubtful; see the notes after them.", "structure": {"cell": {"a": 8.02, "b": 3.59, "c": 9.177, "beta": 105.04}, "sites": [["Ni", "4i", 0.0905, 0, 0.6311], ["Ni", "4i", 0.272, 0, 0.9099], ["Ni", "4i", 0.3697, 0, 0.5468], ["Ni", "4i", 0.4523, 0, 0.1831], ["Ru", "2a", 0, 0, 0], ["Rh", "4i", 0.1836, 0, 0.2782]], "relaxed_in": "r²SCAN", "starting_structure": "a calculated one from the Alexandria database"}, "values": {"plasma_frequency_eV": 4.02, "rms_fermi_velocity_1e5_m_per_s": 2.66, "resistivity_times_mean_free_path_1e-16_ohm_m2": 10.1, "lowest_plasma_frequency_eV": 3.87, "highest_plasma_frequency_eV": 4.21, "resistivity_times_mean_free_path_along_best_axis_1e-16_ohm_m2": 9.04, "resistivity_times_mean_free_path_along_worst_axis_1e-16_ohm_m2": 11.7, "spin_polarisation_of_current_percent": 38}, "ground_state": {"method": "r²SCAN", "program": "dft", "energy_above_hull_meV_per_atom": 41, "magnetic_order": "ferromagnetic"}, "notes_on_the_results": {"notes": ["The plasma frequency is 4.21 eV along b, 3.97 at 3° from a and 3.87 at 3° from the normal to the ab plane, with a root mean square of 4.02.", "The resistivity times λ is 9.04 × 10⁻¹⁶ Ω m² along b, 9.95 at 11° from [101] and 11.7 at 19° from [10−1], with a harmonic mean of 10.1.", "The mean plasma frequency is 3.34 eV for the majority spin and 2.24 eV for the minority spin, which add in squares. In these sums the two spins have 0.27 and 0.74 states per eV and atom, with root-mean-square velocities of 4.26 and 1.73 × 10⁵ m/s. With one relaxation time, the current's spin polarisation is 38%, in favour of the majority spin.", "A check of the slopes at some points suggests that the interpolation makes the plasma frequency about 4% too low."]}, "run_times": {"this_property": ["r²SCAN single point with band energies, 52 runs (11 atoms, 768 k-points, spin-polarised): from 37 s to 93 s (both of those: bands at 330 k-points) on 16 vCPUs, summing to 44 min.", "BoltzTraP2, band interpolation and Boltzmann transport, 3 runs (11 atoms): from 8 s (20 bands, 148 irreducible k-points) to 22 s (22 bands, 1,130 irreducible k-points) on 4 vCPUs (AMD EPYC), summing to 41 s.", "BoltzTraP2, band interpolation and Boltzmann transport, 2 runs (11 atoms, 22 bands): 50 s (3,634 irreducible k-points) and 5.7 min (10,386 irreducible k-points) on 32 vCPUs.", "Together these used 15 vCPU-hours."]}}